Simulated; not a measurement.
{"formula": "Ca2CrPt7P3", "space_group": "I-4m2", "property": "relaxed structure and formation energy", "method": {"name": "r²SCAN", "program": "our DFT code", "known_error": "On magnetic metals in our tests, it missed measured formation enthalpies by 0.08 eV per atom and volumes by 2% on average. Its competing phases and elements may have used any of our builds. Put on one zero, their energies agreed within 0.13 meV per atom in nine of ten, but about one magnetic run in fifty ended in another state."}, "notes": ["A learned potential took the relaxation's first steps, and DFT finished it. No distortion of lower symmetry was looked for, except any that an order of spins or orbitals brings, so the crystal may be unstable against one.", "The values with spin–orbit coupling rest on a further run, with no atom moved and the spins started along c. All the others leave it out. In our tests on six compounds, our DFT code and VASP differed by 0.01 eV per atom on average in the coupling's effect on the formation energy.", "The hull is built from a list of measured and predicted phases of these elements, in the same method. Most of those were relaxed by a learned potential and then loosely by DFT, which in a few left the potential's cell as it was.", "In our tests the cohesive energies of 22 transition metals missed by 0.4 eV per atom on average, and a compound carries its elements' errors in proportion.", "The states at the Fermi level are averaged over about 0.1 eV.", "A label such as Pt1 counts that element's sites, in the structure's order.", "Our list of phases has no other structure of this formula, so none was compared.", "r²SCAN puts the magnetic metals Cr, Fe and Co too low in energy beside many of their compounds, so one that has been made can seem unstable, most of all where that element is among its competing phases. In our tests, the formation energies of CoSb, Co₂P, Zr₂Co, HfCo₂, FeGe, FeSi and Cr₃Si lay about 0.1 to 0.2 eV per atom above measured ones, but those of Pt's alloys with Cr or Fe (CrPt₃, FePt, FePt₃ and Fe₃Pt) lay about as far below.", "r²SCAN can give a metal moments that are too large, or that the real one lacks, and can choose the wrong order."], "values": {"formation_energy_eV_per_atom": -0.9, "energy_above_hull_meV_per_atom": 0, "cohesive_energy_eV_per_atom": 5.33, "band_gap_eV": 0.0, "states_at_fermi_level_per_eV_per_atom": 0.37, "unenhanced_sommerfeld_coefficient_mJ_per_K2_per_mol_of_atoms": 0.87, "density_g_per_cm3": 12.15, "volume_Å3_per_atom": 16.73, "magnetic_order": "antiferromagnetic", "kind_of_order_is_decided_in_this_method": true, "net_moment_μB_per_formula_unit": 0.0, "formation_energy_with_spin_orbit_eV_per_atom": -0.874, "band_gap_with_spin_orbit_eV": 0.0, "states_at_fermi_level_with_spin_orbit_per_eV_per_atom": 0.4, "dimensions_of_bonding": 3, "is_polar": false, "nearest_neighbours_Å": {"Pt–P": 2.28, "Cr–Pt": 2.81, "Pt–Pt": 2.81, "Ca–P": 3.03}, "neighbours": {"Ca": "6 P (2 at 3.03 and 4 at 3.07 Å) and 4 Pt at 3.05 Å [CaP₆ trigonal prism]", "Cr": "12 Pt (4 at 2.81 and 8 at 2.84 Å) [cuboctahedron]", "Pt1": "8 Pt (4 at 2.81 and 4 at 2.84 Å) and 4 Cr at 2.84 Å [cuboctahedron]", "Pt2": "3 P (1 at 2.28 and 2 at 2.32 Å) [PtP₃ trigonal plane]", "Pt3 and Pt4": "2 P at 2.39 to 2.41 Å (113 to 114° apart), 2 Cr at 2.81 to 2.84 Å and 6 Pt at 2.81 to 2.84 Å", "P1": "4 Pt at 2.32 Å and 4 Ca at 3.03 Å", "P2": "5 Pt (1 at 2.28, 2 at 2.39 and 2 at 2.41 Å) and 4 Ca at 3.07 Å"}, "lowest_mixture_of_other_formulas": [{"formula": "CaPt3P", "space_group": "P4/nmm", "share_of_atoms": 0.654, "formation_energy_eV_per_atom": -0.967, "structure_is_by_analogy": true}, {"formula": "CaPt4P6", "space_group": "C2/c", "share_of_atoms": 0.169, "formation_energy_eV_per_atom": -0.937, "structure_is_by_analogy": true}, {"formula": "CrPt", "space_group": "P4/mmm", "share_of_atoms": 0.154, "formation_energy_eV_per_atom": -0.477, "structure_is_from": "the Materials Project"}, {"formula": "CaPtP", "space_group": "Pmc2_1", "share_of_atoms": 0.023, "formation_energy_eV_per_atom": -1.29, "structure_is_from": "the Materials Project"}], "energy_above_that_mixture_meV_per_atom": -6}, "structure": {"cell": {"a": 4.014, "c": 26.99}, "sites": [["Ca", "4e", 0, 0, 0.1659], ["Cr", "2a", 0, 0, 0], ["Pt", "2b", 0, 0, 0.5], ["Pt", "4e", 0, 0, 0.2932], ["Pt", "4f", 0, 0.5, 0.073], ["Pt", "4f", 0, 0.5, 0.5743], ["P", "2c", 0, 0.5, 0.25], ["P", "4e", 0, 0, 0.3776]], "relaxed_in": "r²SCAN", "before_relaxation": {"source": "a guess, made by putting other elements into another crystal's structure, and relaxing or resizing it with learned potentials", "space_group": "I-4m2", "cell": {"a": 4.021, "c": 26.977}, "sites": [["Ca", "4e", 0, 0, 0.1658], ["Cr", "2a", 0, 0, 0], ["Pt", "2b", 0, 0, 0.5], ["Pt", "4e", 0, 0, 0.2934], ["Pt", "4f", 0, 0.5, 0.0731], ["Pt", "4f", 0, 0.5, 0.5741], ["P", "2c", 0, 0.5, 0.25], ["P", "4e", 0, 0, 0.3785]]}}, "notes_on_the_results": {"notes": ["Through its 6 P, Ca shares faces with 2 Ca, edges with 2 Ca and 9 Pt, and corners with 8 Ca (Ca–P–Ca 124 to 135°) and 10 Pt. Through its 3 P, Pt2 shares edges with 5 Ca, and corners with 2 Ca and 10 Pt (Pt–P–Pt 105 to 124°). Through their 2 P, Pt3 and Pt4 each share edges with 2 Ca, and corners with 4 Ca and 8 Pt (Pt–P–Pt 72 to 124°). That count leaves out Cr.", "The formation energy is relative to fcc Ca, antiferromagnetic bcc Cr, fcc Pt and black P (measured enthalpies usually start from red P or else from white P, which lies higher).", "The relaxed crystal is itself among the listed phases, one built by analogy with a form of Ca₂ScPt₇P₃."]}, "run_times": {"relaxation_and_ground_state": ["The learned potential PET-OMat, first guess at the structure, which DFT may not use (13 atoms): 8 s on 4 vCPUs (Intel Xeon).", "Our DFT code, r²SCAN single point, 3 runs (13 atoms, spin-polarised): from 39 s (49 k-points) to 71 s (200 k-points, light settings) on 4 vCPUs (Intel Xeon), summing to 2.8 min.", "Our DFT code, r²SCAN single point, 5 runs (spin-polarised): from 16 s (13 atoms, 400 k-points) to 39 s (26 atoms, 72 k-points, light settings) on 16 vCPUs, summing to 2.2 min.", "Our DFT code, r²SCAN relaxation (13 atoms, 243 k-points, spin-polarised, 4 steps): 26 s on 16 vCPUs (Intel Xeon).", "Our DFT code, r²SCAN single point with band energies (26 atoms, 200 k-points, bands at 70 k-points, spin-polarised): 64 s on 16 vCPUs (AMD EPYC).", "Our DFT code, r²SCAN single point with density of states (26 atoms, 50 k-points, 400-point k-mesh for the density of states, spin-polarised): 32 s on 16 vCPUs (AMD EPYC).", "Our DFT code, r²SCAN+SOC single point with density of states (26 atoms, 50 k-points, 400-point k-mesh for the density of states): 3.3 min on 16 vCPUs (Intel Xeon).", "Together these used 2.2 vCPU-hours."]}}